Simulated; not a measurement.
{"formula": "C18H20CuN6O10", "space_group": "P-1", "property": "relaxed structure and formation energy", "method": {"name": "r²SCAN+rVV10", "program": "dft", "known_error": "On molecular and organic crystals with hydrogen in our tests, none with a Hubbard U, it put 14 formation energies 0.1 eV per atom below their measured enthalpies, and made volumes 5% too small, on average. Its competing phases and elements may have used any of our builds. Put on one zero, their energies agreed within 0.13 meV per atom in nine of ten, but about one magnetic run in fifty ended in another state."}, "notes": ["The hull is built from a list of measured and predicted phases of these elements, in the same method. Most of those were relaxed by a learned potential and then loosely by DFT, which in a few left the potential's cell as it was.", "In our tests the cohesive energies of 22 transition metals missed by 0.4 eV per atom on average, and a compound carries its elements' errors in proportion.", "The formation energy leaves out zero-point energy, which matters with so much hydrogen.", "The cohesive energy is relative to free atoms, and not to free molecules.", "An organic compound can lie far above the hull and still keep, since its bonds change only over high barriers.", "The groups are judged by their atoms' distances, and leave out bonds to metals.", "A label such as C1 counts that element's sites, in the structure's order.", "The formation energy is relative to fcc Cu, graphite, O₂ molecules, N₂ molecules and H₂ molecules.", "Our list of phases has no other structure of this formula, so none was compared.", "r²SCAN binds monovalent Cu in oxides too weakly against divalent Cu and the metal, by about 0.1 eV for each Cu atom in our test against measurement. So it makes Cu₂O unstable against CuO and Cu, though the real one is stable.", "Without a U, the gap in r²SCAN+rVV10 of a compound with moments on an open d shell can be several times too narrow.", "r²SCAN+rVV10 can choose the wrong magnetic order, or give one to a crystal that really has none."], "caution": "Some of these results are doubtful; see the notes after them.", "values": {"formation_energy_eV_per_atom": -0.397, "energy_above_hull_meV_per_atom": 226, "cohesive_energy_eV_per_atom": 4.89, "band_gap_eV": 1.83, "gap_is_direct": false, "least_direct_gap_eV": 2.03, "density_g_per_cm3": 1.74, "volume_Å3_per_atom": 9.46, "magnetic_order": "ferromagnetic", "kind_of_order_is_decided_in_this_method": false, "net_moment_μB_per_formula_unit": 1.0, "covalent_groups_of_non_metals_per_formula_unit": {"C3H7NO": 2, "C6H3N2O4": 2}, "dimensions_of_bonding": 0, "is_polar": false, "nearest_neighbours_Å": {"O–H": 1.06, "C–H": 1.08, "C–O": 1.22, "C–N": 1.32, "Cu–O": 1.94}, "neighbours": {"Cu": "4 O (2 at 1.94 and 2 at 2.55 Å) and 2 N at 1.96 Å", "C1": "1 H at 1.10 Å, 1 O at 1.25 Å and 1 N at 1.32 Å (O–C–N 124°)", "C2 and C3": "3 H at 1.09 Å and 1 N at 1.45 Å", "C4 and C5": "2 O at 1.22 to 1.30 Å (125 to 126° apart) and 1 C at 1.50 to 1.51 Å", "C6 and C9": "1 H at 1.08 to 1.09 Å, 1 N at 1.33 Å and 1 C at 1.40 Å (N–C–C 119 to 122°)", "C7 and C8": "1 N at 1.34 Å and 2 C at 1.39 to 1.51 Å", "O1": "1 C at 1.28 Å and 1 Cu at 1.94 Å (C–O–Cu 114°)", "O2": "1 C at 1.22 Å and 1 Cu at 2.55 Å (C–O–Cu 127°)", "O3 and O4": "1 C at 1.23 to 1.25 Å", "O5": "1 H at 1.06 Å and 1 C at 1.30 Å", "N1": "3 C (1 at 1.32 and 2 at 1.45 Å)", "N2": "2 C at 1.33 and 1.34 Å (120° apart) and 1 Cu at 1.96 Å", "N3": "2 C at 1.33 and 1.34 Å (117° apart)", "H1, H2, H3, H4, H5, H6, H7, H8 and H10": "1 C at 1.08 to 1.10 Å", "H9": "1 O at 1.06 Å, facing 1 O at 1.43 Å (O–H···O 174°)"}, "shortest_distances_of_other_pairs_Å": {"Cu–C": 2.72}, "lowest_mixture_of_other_formulas": [{"formula": "NH4HCO3", "space_group": "Pccn", "share_of_atoms": 0.455, "formation_energy_eV_per_atom": -0.965, "structure_is_from": "the Materials Project"}, {"formula": "C", "share_of_atoms": 0.259}, {"formula": "NH4CH2O2N", "space_group": "Ibam", "share_of_atoms": 0.25, "formation_energy_eV_per_atom": -0.731, "structure_is_from": "the Materials Project"}, {"formula": "N2", "space_group": "P4_2/mnm", "share_of_atoms": 0.018, "formation_energy_eV_per_atom": -0.047, "structure_is_from": "the Materials Project"}, {"formula": "Cu", "share_of_atoms": 0.018}], "energy_above_that_mixture_meV_per_atom": 226}, "structure": {"cell": {"a": 6.081, "b": 7.591, "c": 12.299, "alpha": 76.86, "beta": 88.1, "gamma": 70.33}, "sites": [["Cu", "1a", 0, 0, 0], ["C", "2i", 0.1168, 0.4762, 0.3758], ["C", "2i", 0.1523, 0.6884, 0.6436], ["C", "2i", 0.17, 0.1679, 0.5008], ["C", "2i", 0.2653, 0.2153, 0.9055], ["C", "2i", 0.3263, 0.8736, 0.2456], ["C", "2i", 0.37, 0.7146, 0.9033], ["C", "2i", 0.3749, 0.0235, 0.8763], ["C", "2i", 0.4367, 0.0206, 0.1918], ["C", "2i", 0.4361, 0.3277, 0.1625], ["O", "2i", 0.0926, 0.2271, 0.969], ["O", "2i", 0.1514, 0.8664, 0.2033], ["O", "2i", 0.2921, 0.4925, 0.4171], ["O", "2i", 0.3498, 0.3425, 0.8691], ["O", "2i", 0.4279, 0.7683, 0.3414], ["N", "2i", 0.044, 0.3285, 0.4115], ["N", "2i", 0.2805, 0.8897, 0.922], ["N", "2i", 0.3411, 0.1965, 0.2107], ["H", "2i", 0.0105, 0.5869, 0.3059], ["H", "2i", 0.091, 0.8134, 0.6809], ["H", "2i", 0.0468, 0.1366, 0.5625], ["H", "2i", 0.2296, 0.5603, 0.7096], ["H", "2i", 0.2839, 0.7045, 0.5832], ["H", "2i", 0.2531, 0.041, 0.4668], ["H", "2i", 0.2866, 0.6102, 0.9383], ["H", "2i", 0.3021, 0.2033, 0.54], ["H", "2i", 0.3592, 0.6564, 0.3718], ["H", "2i", 0.359, 0.4718, 0.1761]], "relaxed_in": "r²SCAN+rVV10", "before_relaxation": {"source": "a measured one from the Crystallography Open Database", "space_group": "P-1", "cell": {"a": 6.289, "b": 7.679, "c": 12.686, "alpha": 76.15, "beta": 88, "gamma": 70.9}, "sites": [["Cu", "1a", 0, 0, 0], ["C", "2i", 0.1278, 0.4799, 0.3702], ["C", "2i", 0.13, 0.686, 0.6458], ["C", "2i", 0.1862, 0.1761, 0.4926], ["C", "2i", 0.2624, 0.2102, 0.9069], ["C", "2i", 0.3355, 0.8794, 0.2368], ["C", "2i", 0.3548, 0.7167, 0.9025], ["C", "2i", 0.3676, 0.0197, 0.8793], ["C", "2i", 0.4511, 0.0214, 0.1855], ["C", "2i", 0.4604, 0.3228, 0.1589], ["O", "2i", 0.0967, 0.2188, 0.9691], ["O", "2i", 0.1718, 0.8714, 0.195], ["O", "2i", 0.291, 0.5023, 0.4083], ["O", "2i", 0.3452, 0.335, 0.8725], ["O", "2i", 0.4297, 0.7769, 0.3319], ["N", "2i", 0.0573, 0.3335, 0.4063], ["N", "2i", 0.2692, 0.8911, 0.922], ["N", "2i", 0.3624, 0.1944, 0.2045], ["H", "2i", 0.0475, 0.5737, 0.3111], ["H", "2i", 0.0831, 0.8039, 0.6675], ["H", "2i", 0.0868, 0.1435, 0.5471], ["H", "2i", 0.1839, 0.5825, 0.7087], ["H", "2i", 0.2489, 0.6845, 0.596], ["H", "2i", 0.2604, 0.0685, 0.4632], ["H", "2i", 0.2886, 0.6243, 0.9305], ["H", "2i", 0.2967, 0.212, 0.5245], ["H", "2i", 0.36, 0.7049, 0.3589], ["H", "2i", 0.3999, 0.4449, 0.1695]]}}, "measured": ["Measured at an unlisted temperature: a = 6.289 Å, b = 7.679 Å, c = 12.686 Å, α = 76.15°, β = 88.00° and γ = 70.90° (Acta Crystallographica E, 2004; COD 2203580). The relaxed volume is 7.4% smaller. In the measured cell, the relaxed fractional coordinates put every atom but H within 0.18 Å of its measured place, and every H within 0.38 Å. A measured place of H is often rough, above all where it was found with X-rays, which hardly see H and put it too near the atom that it is bonded to."], "notes_on_the_results": {"notes": ["DFT reaches this structure both by itself and after a learned potential has taken the relaxation's first steps. No distortion of lower symmetry was looked for, except any that an order of spins or orbitals brings, so the crystal may be unstable against one.", "Another state ties with parallel spins, which are shown by convention.", "The lowest orders that were compared lie within 1 meV per magnetic atom of each other, so in this method the crystal would order only below about 10 K, if at all, unless other pairs of spins couple more strongly.", "Its volume ends 7% smaller than in the measured structure from which it began. The calculation leaves out thermal and zero-point expansion.", "The strongest bonds, judged by their lengths, form separate CuC₁₂O₈N₄H₆ and C₃H₇ON groups, and the shortest contact between those is O–H at 1.43 Å. Between atoms other than H it is O–O at 2.48 Å.", "The magnetic order is undecided, since the lowest states are too close to rank with confidence.", "The gap depends on the order: in r²SCAN+rVV10 and on the same k-points, another state, with opposed spins and no net moment, has a gap that is 0.05 eV wider.", "The band gap runs from the top of the valence bands at the zone-boundary point k = (0.5, 0.5, 0.5) in the majority spin to the bottom of the conduction bands at Γ in the other. The least direct gap within one spin lies at the zone-boundary point k = (0.5, 0.5, 0.5). Here k is in the reciprocal axes of the conventional cell."]}, "run_times": {"relaxation_and_ground_state": ["The learned potential PET-MAD, first guess at the structure, which DFT may not use (55 atoms): 27 s on 4 vCPUs (Intel Xeon).", "r²SCAN+rVV10 single point, 17 runs: from 6 s (55 atoms, 18 k-points, spin-polarised, light settings) to 36 s (110 atoms, 8 k-points, spin-polarised, light settings) on 16 vCPUs, summing to 4.5 min.", "r²SCAN+rVV10 relaxation, 5 runs (spin-polarised): from 36 s (110 atoms, 45 k-points, 2 steps) to 89 s (55 atoms, 90 k-points, 2 steps) on 16 vCPUs, summing to 5.5 min.", "r²SCAN+rVV10 single point with band energies, 3 runs (55 atoms, 90 k-points, spin-polarised): from 54 s (bands at 74 k-points) to 3.0 min (bands at 86 k-points) on 16 vCPUs, summing to 5.2 min.", "Together these used 4.1 vCPU-hours."]}}